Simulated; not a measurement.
{"material": "amorphous Nb₆₁Ge₂₅Ga₁₄ oxide", "family": "optical oxide films and glasses", "design": {"base": "Nb", "second": "Ga", "second_percent": 14, "third": "Ge", "third_percent": 25, "fourth": null, "fourth_percent": 0}, "nominal_atomic_percent": {"Ga": 4.33, "Ge": 7.73, "Nb": 18.86, "O": 69.09}, "method": "One cell of this glass, which learned potentials quenched from the melt and DFT then relaxed. One cell's values scatter about the glass's. Springs kept the hot anions from pairing. So fast a quench leaves more disorder than a real glass has, and the composition may really crystallise or unmix. VASP then calculated the cells in r²SCAN+rVV10 at one k-point, without spin. A cell counts as relaxed if no force is over 0.15 eV/Å. A learned potential proposes how the ions follow a strain or a field, and directions in which it slides are pinned. That can leave one cell's modulus a fifth too high. The moduli are Voigt's averages, an upper bound. Neighbours are counted within 1.32 times the cation's usual distance to its three nearest anions, and their means are over the cations. The mean bond length averages each kind of bond's median. The formation energy is from the elements' crystals and molecules, whose runs had their own cutoff and k-meshes, with no correction. The electrons' responses are plain r²SCAN's. The spectrum is of independent electrons on a finer mesh, with the empty bands raised by HSE06's shift. Tauc's line is fitted where α is 30,000 to 200,000 per cm, and no gap is given where it ends well below the cells' lowest transitions. The index is at 633 nm, from ε∞ in a finite field, with that spectrum's dispersion.", "check_against_measurements": {"summary": "Against measurements on dense films and bulk glasses of oxides and oxynitrides, this method's mean error, and its root-mean-square error in a change, were: density 1% low and 5% (45 cases); Young's modulus 18% low and 21% (29 cases); index 1% high and 3% (34 cases); dielectric constant κ 3% low and 37% (76 cases); Tauc gap 13% low and 23% (31 cases, and 1 with no value). Over amorphous materials of all sorts, they were 1% high and 2% for 50 bond lengths, and 1% high and 13% for 53 coordination numbers. No formation energy or thermal conductivity was compared.", "properties": {"density": {"bar": "met", "least_change_taken_as_resolved": "12%"}, "Young's modulus": {"bar": "missed, with an error in a change of 21% (23% among films), against a bar of 11% and 64% for predicting no change", "least_change_taken_as_resolved": "26%"}, "refractive index": {"bar": "missed, with an error in a change of 4.1% among films, against a bar of 3.5% and 19% for predicting no change", "least_change_taken_as_resolved": "7%"}, "dielectric constant κ": {"bar": "missed, with an error in a change of 37% (45% among films), against a bar of 15% and 90% for predicting no change", "least_change_taken_as_resolved": "57%"}, "Tauc gap": {"bar": "missed, with an error in a change of 23%, against a bar of 9% and 39% for predicting no change", "least_change_taken_as_resolved": "26%"}, "mean bond length": {"bar": "missed, with an error in a change of 2.7% among films, against a bar of 2% and 22% for predicting no change", "least_change_taken_as_resolved": "4%"}, "mean coordination number": {"bar": "missed, with an error in a change of 13% (15% among films), against a bar of 10% and 69% for predicting no change", "least_change_taken_as_resolved": "17%"}}}, "atoms_in_the_cell": {"Ga": 4, "Ge": 8, "Nb": 18, "O": 67}, "density_g_per_cm3": 4.216, "youngs_modulus_gpa": 76.369, "mean_coordination": 5.033, "mean_bond_length_angstrom": 1.899, "formation_energy_ev_per_atom": -2.471, "bulk_modulus_gpa": 56.806, "shear_modulus_gpa": 29.926, "failures": [], "structure_from_the_learned_potential": {"cubic_cell_side_angstrom": 11.249, "positions_angstrom": {"Ga": [[9.392, 8.542, 0.313], [5.6, 3.726, 5.598], [7.153, 8.85, 9.142], [2.755, 6.502, 4.327]], "Ge": [[5.789, 4.995, 10.816], [9.401, 0.265, 7.011], [4.038, 2.717, 10.343], [0.188, 4.932, 7.789], [0.272, 1.748, 8.662], [8.791, 8.444, 6.424], [6.47, 0.886, 9.886], [10.685, 6.713, 5.324]], "Nb": [[4.488, 9.066, 2.826], [6.694, 3.331, 2.435], [1.702, 1.306, 2.553], [8.31, 9.428, 3.129], [8.467, 2.973, 7.892], [1.394, 0.465, 5.701], [3.588, 5.443, 7.719], [7.091, 5.894, 6.903], [4.613, 1.324, 3.751], [9.071, 5.933, 2.23], [4.096, 1.623, 7.367], [0.824, 9.229, 3.907], [3.895, 7.874, 10.552], [10.955, 3.377, 0.423], [1.235, 10.309, 10.76], [2.642, 5.35, 1.024], [8.668, 0.814, 1.456], [9.143, 5.926, 9.97]], "O": [[0.92, 4.83, 0.473], [2.702, 5.364, 2.876], [8.462, 0.005, 3.288], [9.886, 4.345, 1.743], [5.319, 3.518, 3.769], [3.313, 6.766, 9.065], [8.28, 4.988, 8.316], [6.063, 3.689, 0.733], [4.225, 10.751, 3.779], [0.774, 2.769, 2.124], [4.355, 8.813, 1.011], [9.62, 4.159, 10.479], [4.153, 7.599, 3.858], [7.366, 7.907, 7.491], [7.201, 3.766, 6.602], [5.539, 5.947, 7.923], [4.229, 3.673, 6.908], [7.301, 5.767, 10.649], [8.887, 6.582, 6.105], [0.575, 2.651, 10.113], [0.811, 0.108, 9.316], [5.501, 0.921, 8.24], [6.09, 1.348, 2.699], [2.199, 9.158, 2.75], [8.45, 7.798, 1.89], [9.871, 6.55, 0.399], [5.135, 1.763, 5.581], [0.19, 5.354, 6.096], [10.666, 6.143, 8.794], [3.137, 2.144, 8.959], [6.14, 5.589, 5.387], [10.482, 3.44, 7.909], [1.642, 9.852, 5.543], [1.063, 7.286, 4.434], [10.56, 8.366, 5.958], [3.493, 1.801, 2.268], [5.52, 8.246, 9.804], [4.566, 6.045, 0.252], [11.106, 9.199, 11.168], [2.717, 9.356, 10.142], [7.438, 5.116, 2.698], [3.176, 6.119, 6.091], [3.238, 3.609, 0.333], [10.727, 0.172, 5.927], [7.163, 10.587, 9.605], [10.23, 1.512, 0.759], [7.432, 1.152, 0.202], [3.115, 0.224, 6.728], [6.355, 9.263, 2.854], [8.319, 2.499, 2.516], [0.697, 0.074, 3.683], [10.336, 9.105, 3.208], [2.425, 1.616, 4.499], [9.811, 1.182, 8.518], [4.949, 4.075, 9.558], [8.621, 8.01, 9.949], [2.373, 7.069, 0.467], [1.864, 4.669, 8.177], [4.997, 1.34, 10.797], [10.012, 6.242, 3.762], [8.792, 10.151, 1.092], [1.133, 1.779, 7.142], [1.652, 0.18, 0.968], [7.404, 2.348, 9.218], [8.823, 9.942, 7.428], [8.304, 1.561, 6.554], [8.053, 8.936, 4.906]]}}, "structure_relaxed_by_dft": {"cubic_cell_side_angstrom": 11.238, "positions_angstrom": {"Ga": [[9.392, 8.528, 0.327], [5.6, 3.698, 5.582], [7.157, 8.845, 9.132], [2.758, 6.483, 4.352]], "Ge": [[5.775, 5.005, 10.789], [9.382, 0.266, 7.01], [4.012, 2.717, 10.355], [0.212, 4.94, 7.78], [0.285, 1.78, 8.635], [8.796, 8.426, 6.431], [6.462, 0.905, 9.887], [10.683, 6.691, 5.302]], "Nb": [[4.475, 9.048, 2.832], [6.675, 3.309, 2.406], [1.704, 1.29, 2.528], [8.283, 9.417, 3.129], [8.474, 2.969, 7.896], [1.403, 0.463, 5.693], [3.613, 5.425, 7.74], [7.098, 5.867, 6.88], [4.606, 1.309, 3.753], [9.037, 5.92, 2.221], [4.057, 1.633, 7.373], [0.815, 9.221, 3.898], [3.895, 7.877, 10.551], [10.963, 3.378, 0.436], [1.228, 10.308, 10.715], [2.643, 5.364, 1.05], [8.668, 0.813, 1.468], [9.141, 5.921, 9.945]], "O": [[0.912, 4.842, 0.497], [2.696, 5.338, 2.901], [8.452, 0.013, 3.293], [9.835, 4.329, 1.707], [5.299, 3.502, 3.743], [3.326, 6.734, 9.094], [8.288, 4.973, 8.291], [6.067, 3.679, 0.691], [4.201, 10.731, 3.779], [0.792, 2.774, 2.116], [4.356, 8.817, 1.02], [9.612, 4.171, 10.449], [4.157, 7.568, 3.847], [7.377, 7.881, 7.491], [7.203, 3.758, 6.596], [5.557, 5.945, 7.924], [4.225, 3.663, 6.909], [7.288, 5.776, 10.606], [8.887, 6.56, 6.082], [0.579, 2.677, 10.103], [0.802, 0.129, 9.28], [5.473, 0.966, 8.253], [6.082, 1.334, 2.687], [2.209, 9.153, 2.753], [8.415, 7.783, 1.898], [9.856, 6.547, 0.408], [5.116, 1.759, 5.579], [0.206, 5.331, 6.078], [10.66, 6.164, 8.762], [3.102, 2.142, 8.973], [6.127, 5.555, 5.372], [10.494, 3.438, 7.897], [1.617, 9.838, 5.545], [1.065, 7.274, 4.431], [10.562, 8.346, 5.957], [3.495, 1.777, 2.25], [5.521, 8.252, 9.804], [4.572, 6.057, 0.28], [11.103, 9.196, 11.153], [2.72, 9.353, 10.12], [7.411, 5.091, 2.683], [3.185, 6.127, 6.123], [3.221, 3.615, 0.359], [10.721, 0.195, 5.931], [7.154, 10.598, 9.564], [10.229, 1.514, 0.764], [7.423, 1.139, 0.214], [3.114, 0.209, 6.716], [6.344, 9.271, 2.867], [8.315, 2.506, 2.509], [0.693, 0.074, 3.673], [10.323, 9.085, 3.198], [2.438, 1.605, 4.48], [9.798, 1.208, 8.508], [4.897, 4.09, 9.539], [8.627, 8.01, 9.939], [2.363, 7.08, 0.495], [1.877, 4.657, 8.192], [4.982, 1.341, 10.811], [10.009, 6.203, 3.738], [8.787, 10.139, 1.104], [1.179, 1.81, 7.12], [1.651, 0.172, 0.939], [7.399, 2.37, 9.231], [8.838, 9.922, 7.441], [8.274, 1.557, 6.553], [8.062, 8.928, 4.913]]}}, "run_times": ["melt and quench on the learned potential PET-MAD-S 1.6 (with VASP's single points, to correct its pressure), 6 runs (97 to 104 atoms): 6,763 to 8,861 s each on 4 vCPUs (AMD EPYC).", "r²SCAN+rVV10 relaxation in VASP, 6 runs (97 to 104 atoms): 615 to 2,993 s each on 16 vCPUs (AMD EPYC).", "r²SCAN response to a field in VASP, 4 runs (97 to 104 atoms): 2,530 to 6,513 s each on 16 vCPUs (AMD EPYC, Intel Xeon).", "r²SCAN+rVV10 force constants in VASP, 4 runs (97 to 104 atoms): 837 to 2,164 s each on 16 vCPUs (AMD EPYC, Intel Xeon).", "r²SCAN+rVV10 elastic constants in VASP, 6 runs (97 to 104 atoms): 2,265 to 4,432 s each on 16 vCPUs (AMD EPYC, Intel Xeon).", "HSE06 levels in VASP, 4 runs (97 to 104 atoms): 294 to 443 s each on 16 vCPUs (AMD EPYC, Intel Xeon).", "r²SCAN optical spectrum in VASP, 4 runs (97 to 104 atoms): 956 to 1,664 s each on 16 vCPUs (AMD EPYC, Intel Xeon).", "r²SCAN response to a field in VASP (again, by damped steps, as the Born charges had missed their sum rule), 3 runs (97 to 104 atoms): 2,854 to 9,408 s each on 16 vCPUs (AMD EPYC, Intel Xeon)."]}